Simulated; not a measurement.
{"formula": "Ag2ZnSiO4", "space_group": "Pc", "property": "vacancy", "of": {"defect": "Ag vacancy", "site": ["Ag", "2a", 0.2197, 0.2981, 0.7356], "charge": 0}, "method": {"name": "r²SCAN supercell, relaxed in a fixed cell", "program": "dft", "known_error": "In 25 pure metals the vacancy's energy was 0.3 eV from the measured one on average and up to 1.1 eV off, and five vacancies other than O's in compounds with a gap were 0.2 to 1.1 eV too low; no alloy or metallic compound was checked, and of magnetic compounds only two oxides, whose O vacancies were 0.3 and 0.9 eV too high."}, "notes": ["It is in a supercell of 64 atoms that repeats every 10.3 Å.", "In the compound the chemical potential of Ag is at most its element's, and wherever it is lower, the vacancy costs less by as much.", "Only the neutral defect was calculated, though in a crystal with a gap a charged one may cost less.", "An element's sites are numbered in the order in which the structure lists them.", "The remaining notes are on the crystal's structure and ground state.", "r²SCAN puts Cu's and Ag's filled d levels too high, so such a compound's gap is typically 0.8 to 1.5 eV too narrow, and can close."], "caution": "Some of these results are doubtful; see the notes after them.", "structure": {"cell": {"a": 5.467, "b": 5.456, "c": 8.774, "beta": 127.51}, "sites": [["Ag", "2a", 0, 0.1995, 0], ["Ag", "2a", 0.2197, 0.2981, 0.7356], ["Zn", "2a", 0.4809, 0.1914, 0.4924], ["Si", "2a", 0.7343, 0.3115, 0.2442], ["O", "2a", 0.0648, 0.2894, 0.2816], ["O", "2a", 0.4742, 0.1536, 0.0517], ["O", "2a", 0.6248, 0.4017, 0.7112], ["O", "2a", 0.7692, 0.2069, 0.4313]], "relaxed_in": "r²SCAN", "starting_structure": "a measured one from the Crystallography Open Database"}, "values": {"formation_energy_with_its_atom_put_in_its_element_eV": 1.1, "the_same_with_no_atom_moved_eV": 1.38, "element_as": "fcc Ag (space group Fm-3m)", "change_of_net_moment_muB": 0.9}, "ground_state": {"method": "r²SCAN", "program": "dft", "energy_above_hull_meV_per_atom": 15, "magnetic_order": "none"}, "notes_on_the_results": {"notes": ["Of the sites that DFT relaxed, the cheapest is Ag2.", "Relaxing moves the nearest atoms: 4 O by 0.03 to 0.32 Å outwards.", "The crystal's gap in r²SCAN is 1.05 eV, and the vacancy leaves 1.0 empty states about 0.1 eV above the valence band.", "Many real oxides, nitrides and halides trap a hole on one or two anions beside a cation's vacancy, and a functional without exact exchange tends to spread it. So such a vacancy's empty levels may lie much deeper in the gap, and nothing here shows that it is a shallow acceptor.", "One Ag lies 7.0 Å away, about as far as the supercell reaches, yet its bond to one O, which is 4.8 Å from the defect, goes from 2.36 to 2.25 Å. So the distortion may be that of the defect and its copies together, and a lone one's may differ. A learned potential (PET-OMat) gave DFT its first guesses, and found no other low minimum by pushing the atoms around this vacancy. From the undistorted crystal, DFT reached the same energy. Also relaxed: Ag1, 0.12 eV higher (its largest move is Ag's 0.17 Å)."]}, "run_times": {"this_property": ["The learned potential PET-OMat, relaxations of a supercell with a vacancy (63 atoms, 2 defect positions): 92 s on 16 vCPUs (Intel Xeon).", "r²SCAN relaxation in a fixed cell, 6 runs (2×2×2 k-mesh): from 25 s (63 atoms, 5 steps) to 51 s (63 atoms, spin-polarised, 5 steps) on 16 vCPUs (AMD EPYC), summing to 3.6 min.", "r²SCAN single point, 10 runs (63 atoms): from 16 s (2×2×2 k-mesh) to 1.8 min (24 k-points, spin-polarised) on 16 vCPUs (AMD EPYC), summing to 7.2 min.", "r²SCAN single point, 2 runs (16 atoms): 11 s (32 k-points) and 22 s (96 k-points) on 4 vCPUs (AMD EPYC).", "Together these used 3.3 vCPU-hours.", "Its runs, timed or not, include those on the perfect crystal, but not any shared ones behind its element's energy."]}}